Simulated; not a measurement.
{"formula": "Hf2Ru5GeB2", "space_group": "P4/mbm", "property": "Mössbauer parameters", "of": {"nucleus": "99Ru"}, "method": {"name": "r²SCAN", "program": "dft", "known_error": "In our tests its isomer shifts missed 11 measured ones by 0.06 mm/s on average, of a range of 1.9."}, "notes": ["The parameters are for atoms at rest. Velocities are for the γ ray of 89.4 keV. The coupling is eQVzz, for the excited level's tabulated quadrupole moment Q of +231 mb (Stone, IAEA, INDC(NDS)-0833, 2021). A site's number counts its element's sites in the structure's order.", "The isomer shift is against Ru metal, from the density at the nucleus by a straight line that is fitted to the measured shifts of 11 sites. Four of those are complex ions, which we calculated in salts of our own choice. We haven't compared this nucleus's calculated couplings with measured ones.", "Spin–orbit coupling is left out, which can move the gradients at and beside Hf. In our tests it moved some heavy elements' by next to nothing, and Bi's in Bi₂Se₃ by over half."], "structure": {"cell": {"a": 9.294, "c": 3.044}, "sites": [["Hf", "4g", 0.1751, 0.6751, 0], ["Ru", "2c", 0, 0.5, 0.5], ["Ru", "8j", 0.0698, 0.2138, 0.5], ["Ge", "2a", 0, 0, 0], ["B", "4g", 0.3762, 0.8762, 0]], "relaxed_in": "r²SCAN", "starting_structure": "a calculated one from the Alexandria database"}, "values": {"sites": {"Ru1": {"isomer_shift_mm_per_s": -0.11, "quadrupole_coupling_mm_per_s": -0.44, "Vzz_1e21_V_per_m2": -5.67, "asymmetry": 0.54, "Vzz_axis": "at right angles to c"}, "Ru2": {"isomer_shift_mm_per_s": -0.32, "quadrupole_coupling_mm_per_s": 0.32, "Vzz_1e21_V_per_m2": 4.18, "asymmetry": 0.7, "Vzz_axis": "along c"}}, "mean_isomer_shift_mm_per_s": -0.28}, "ground_state": {"method": "r²SCAN", "program": "dft", "energy_above_hull_meV_per_atom": 0, "magnetic_order": "none"}, "notes_on_the_results": {"notes": ["By Löwdin's projections, Ru1's d orbitals hold 7.27 electrons, and dxy + dx²−y² − (dxz + dyz)/2 − dz² is +0.17, with z along the axis of Vzz; Ru2's d orbitals hold 7.37 electrons, and dxy + dx²−y² − (dxz + dyz)/2 − dz² is +0.07, with z along the axis of Vzz. These counts move charge from anions to cations, so they compare only between sites with like neighbours, and to about 0.03 electron. A positive imbalance makes Vzz more positive, but uneven p orbitals, which aren't counted, often outweigh it."]}, "run_times": {"this_property": ["r²SCAN single point with electric field gradients, 2 runs (20 atoms): 16 s (700 k-points) and 37 s (324 k-points) on 16 vCPUs.", "r²SCAN single point (20 atoms, 324 k-points): 35 s on 16 vCPUs (Intel Xeon).", "Together these used 23 vCPU-minutes."]}}